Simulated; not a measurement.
{"formula": "HgCdS2", "space_group": "P-4m2", "property": "Seebeck coefficient against doping and temperature", "of": {"carriers": "holes"}, "method": {"name": "Boltzmann equation at a constant relaxation time, on HSE06's bands with spin–orbit coupling, as our own script fitted them to its levels and r²SCAN's", "program": "The DFT code and BoltzTraP2 26.3.1", "known_error": "In our tests on 16 doped crystals with gaps under 1 eV in r²SCAN, it missed 66 measured coefficients by 20 μV/K in the median, and nine in ten by under 70."}, "notes": ["BoltzTraP2 interpolated the bands from 239 k-points that symmetry leaves distinct, and misses further points near the edges by about 2 meV.", "Each mass is that of one parabolic band with as many holes and the same conductivity or Seebeck coefficient.", "The values without an axis are for grains of all orientations side by side.", "While one sign of carrier conducts, the coefficient depends on how the relaxation time changes with energy, and not on its length. The second set of values has scattering in proportion to the density of states, which in doped crystals missed measurements by more, nearly always falling short, and sometimes had the wrong sign.", "Doping only moves the Fermi level in the static crystal's bands, which is crude at 10²¹ per cm³. Phonon drag and polarons are left out, and whether the crystal can be so doped or so heated isn't calculated.", "The remaining notes are on the crystal's structure and ground state.", "Without spin–orbit coupling, a narrow gap in r²SCAN+rVV10 of a compound of Sb, Te, Hg or Tl can be too wide as well as too narrow."], "caution": "Some of these results are doubtful; see the notes after them.", "structure": {"cell": {"a": 4.16, "c": 5.85}, "sites": [["Hg", "1a", 0, 0, 0], ["Cd", "1c", 0.5, 0.5, 0.5], ["S", "2g", 0, 0.5, 0.2533]], "relaxed_in": "r²SCAN+rVV10", "starting_structure": "a calculated one from the Open Quantum Materials Database"}, "values": {"net_doping_per_cm3": [1e+18, 1e+19, 1e+20, 1e+21], "seebeck_coefficient_microvolt_per_K": {"300 K": [577, 380, 192, 59], "600 K": [670, 472, 278, 109], "900 K": [721, 526, 329, 148]}, "seebeck_coefficient_with_scattering_by_density_of_states_microvolt_per_K": {"300 K": [523, 327, 148, 39], "600 K": [619, 421, 230, 75], "900 K": [528, 472, 279, 105]}, "seebeck_coefficient_by_axis_microvolt_per_K": {"a": {"300 K": [578, 380, 193, 60], "600 K": [671, 473, 278, 109], "900 K": [721, 526, 330, 149]}, "c": {"300 K": [576, 378, 191, 58], "600 K": [670, 472, 277, 109], "900 K": [720, 525, 328, 147]}}, "conductivity_over_relaxation_time_1e18_per_ohm_m_s": {"300 K": [0.035, 0.35, 3.5, 35], "600 K": [0.035, 0.35, 3.5, 35], "900 K": [0.035, 0.34, 3.4, 34]}, "conductivity_over_relaxation_time_by_axis_1e18_per_ohm_m_s": {"a": {"300 K": [0.035, 0.35, 3.5, 35], "600 K": [0.035, 0.35, 3.5, 35], "900 K": [0.035, 0.35, 3.5, 34]}, "c": {"300 K": [0.034, 0.34, 3.4, 34], "600 K": [0.034, 0.34, 3.4, 34], "900 K": [0.034, 0.34, 3.4, 33]}}, "undoped_seebeck_coefficient_microvolt_per_K": {"900 K": -438}, "undoped_seebeck_coefficient_with_scattering_by_density_of_states_microvolt_per_K": {"900 K": -650}, "undoped_seebeck_coefficient_by_axis_microvolt_per_K": {"a": {"900 K": -437}, "c": {"900 K": -441}}, "undoped_conductivity_over_relaxation_time_1e18_per_ohm_m_s": {"900 K": 0.0039}, "undoped_conductivity_over_relaxation_time_by_axis_1e18_per_ohm_m_s": {"a": {"900 K": 0.0039}, "c": {"900 K": 0.0038}}, "undoped_carriers_of_each_sign_per_cm3": {"900 K": 1.8e+16}, "fermi_level_below_the_valence_band_top_eV": {"300 K": [-0.11, -0.05, 0.03, 0.19], "600 K": [-0.27, -0.15, -0.02, 0.17], "900 K": [-0.45, -0.27, -0.09, 0.15]}, "conductivity_mass_in_electron_masses": {"300 K": [0.81, 0.81, 0.81, 0.8], "600 K": [0.81, 0.81, 0.81, 0.81], "900 K": [0.82, 0.82, 0.82, 0.83]}, "seebeck_mass_in_electron_masses": {"300 K": [1.9, 1.9, 1.9, 2.0], "600 K": [2.0, 2.0, 2.0, 2.0], "900 K": [2.0, 2.0, 2.0, 2.0]}, "highest_power_factor_over_relaxation_time_1e10_W_per_m_K2_s": {"300 K": 15, "600 K": 42, "900 K": 74}, "doping_at_that_power_factor_per_cm3": {"300 K": 3e+20, "600 K": 7e+20, "900 K": 1e+21}, "seebeck_coefficient_at_that_power_factor_microvolt_per_K": {"300 K": 115, "600 K": 131, "900 K": 148}, "gap_of_these_bands_eV": 1.22}, "ground_state": {"method": "r²SCAN+rVV10", "program": "dft", "energy_above_hull_meV_per_atom": 26, "magnetic_order": "none"}, "notes_on_the_results": {"notes": ["The bands are r²SCAN's, corrected by a fit to HSE06's own levels at 63 k-points. Near the edges the fit misses a point that is left out of it by about 6 meV, on average.", "The bands have a gap of 1.22 eV, against a gap of 0.63 eV in r²SCAN with spin–orbit coupling.", "Within 0.3 eV of their top, the valence bands have maxima at Γ (one valley, shared by 3 bands).", "At 900 K and light doping, the undoped crystal's own electrons and holes shrink the second set's values, which then hang on the gap.", "The undoped values hang on the gap, and the coefficient above all on the assumption that electrons and holes have the same relaxation time. At 900 K they hold only for a perfect crystal, since a real one's defects can outnumber so few carriers. At 300 and 600 K the gap is too wide for the sums to give them.", "The highest power factor is sought among the dopings of 10¹⁷ to 10²¹ per cm³ that give the coefficient the carriers' own sign, and leave the Fermi level within 0.5 eV of the gap. At 900 K it is still rising at one of those limits."]}, "run_times": {"this_property": ["r²SCAN single point, 2 runs (4 atoms): 6 s (96 k-points) and 8 s (392 k-points) on 4 vCPUs (AMD EPYC).", "r²SCAN single point with band energies, 2 runs (4 atoms, 216 k-points): 9 s (bands at 3 k-points) and 10 s (bands at 138 k-points) on 4 vCPUs (Intel Xeon).", "r²SCAN+SOC single point with band energies, 4 runs (4 atoms, 245 k-points): from 29 s (bands at 10 k-points) to 49 s (bands at 50 k-points) on 4 vCPUs (Intel Xeon), summing to 2.4 min.", "r²SCAN+SOC single point with band energies, 2 runs (4 atoms, 245 k-points): 9 s (bands at 85 k-points) and 14 s (bands at 102 k-points) on 16 vCPUs (Intel Xeon).", "Gaussian-process model of a hybrid's correction to the bands, 3 runs: 1 to 2 s each on 4 vCPUs (AMD EPYC), summing to 5 s.", "HSE06+SOC single point with band energies, 2 runs (4 atoms, 64 k-points, light settings): 63 s (bands at 20 k-points) and 89 s (bands at 28 k-points) on 16 vCPUs (Intel Xeon).", "BoltzTraP2, band interpolation and Boltzmann transport (4 atoms, 10 bands, 239 irreducible k-points): 15 s on 4 vCPUs (AMD EPYC).", "BoltzTraP2, band interpolation and search for valleys (4 atoms, 10 bands, 239 irreducible k-points): 13 s on 4 vCPUs (AMD EPYC).", "Together these used 61 vCPU-minutes."]}}